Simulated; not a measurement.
{"formula": "C34H22S4", "space_group": "C2/m", "property": "spin–orbit splittings at the band edges", "method": {"name": "r²SCAN with spin–orbit coupling", "program": "dft", "known_error": "In our tests on 11 semiconductors with no atom heavier than tellurium, r²SCAN's split-off energies were typically 5% under the measured ones (in Carrier and Wei, arXiv:cond-mat/0403409), while its gaps are usually too narrow, and its spin splittings have had only one test against measurement (Sakano et al., arXiv:1205.3005)."}, "notes": ["The bands, and so the gap, were made self-consistent with spin–orbit coupling, with no atom moved.", "The crystal has an inversion, which with time reversal keeps every level twofold, so no band's spins are split.", "Coordinates of k are in the reciprocal axes of the conventional cell."], "caution": "The crystal's structure or ground state is in some doubt; see the notes after the results.", "values": {"r²SCAN_gap_without_the_coupling_eV": 1.01, "r²SCAN_gap_with_the_coupling_eV": 1.01, "valence_top_at": "zone-boundary point k = (0, 0, 0.5)", "conduction_bottom_at": "zone-boundary point k = (0, 0, 0.5)", "valence_spin_splitting_meV": 0, "valence_spin_splitting_coefficient_α_eV_Å": 0, "conduction_spin_splitting_meV": 0, "conduction_spin_splitting_coefficient_α_eV_Å": 0}, "structure": {"cell": {"a": 10.385, "b": 20.991, "c": 6.042, "beta": 100.13}, "sites": [["C", "4g", 0, 0.1089, 0], ["C", "4g", 0, 0.2421, 0], ["C", "4g", 0, 0.3132, 0], ["C", "8j", 0.073, 0.3432, 0.1887], ["C", "8j", 0.0688, 0.142, 0.8588], ["C", "8j", 0.0694, 0.2082, 0.8603], ["C", "8j", 0.1419, 0.3125, 0.3815], ["C", "8j", 0.1831, 0.4185, 0.4921], ["C", "8j", 0.201, 0.3533, 0.5464], ["C", "8j", 0.2323, 0.467, 0.6427], ["H", "4g", 0, 0.0573, 0], ["H", "8j", 0.1226, 0.1165, 0.7482], ["H", "8j", 0.1241, 0.2342, 0.7525], ["H", "8j", 0.1435, 0.2612, 0.3952], ["H", "8j", 0.2186, 0.0532, 0.1994], ["H", "8j", 0.256, 0.3387, 0.7079], ["S", "8j", 0.0904, 0.4256, 0.2232]], "relaxed_in": "r²SCAN+rVV10", "starting_structure": "a measured one from the Crystallography Open Database"}, "ground_state": {"method": "r²SCAN+rVV10", "program": "dft", "energy_above_hull_meV_per_atom": 201, "magnetic_order": "none"}, "notes_on_the_results": {"notes": ["Without the coupling, neither edge is a threefold level that lies clear of the other bands, so no split-off energy is given.", "The remaining notes are on the crystal's structure and ground state.", "In our tests on crystals of molecules, so narrow a gap in r²SCAN+rVV10 was typically 25 to 40% narrower than HSE06's, which may itself be too narrow."]}, "run_times": {"this_property": ["r²SCAN single point, 2 runs (60 atoms): 9 s (16 k-points) and 15 s (60 k-points) on 16 vCPUs (AMD EPYC).", "r²SCAN single point with band energies, 3 runs (60 atoms, 16 k-points): from 10 s (bands at 17 k-points) to 22 s (bands at 73 k-points) on 16 vCPUs (AMD EPYC), summing to 44 s.", "r²SCAN+SOC single point with band energies (60 atoms, 16 k-points, with a search for the band edges over many further k-points): 26 s on 16 vCPUs (AMD EPYC).", "Together these used 25 vCPU-minutes."]}}